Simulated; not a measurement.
{"material": "amorphous SiO₂/largely crystalline HfO₂ with an oxide layer of 50% Mg and 50% Nb", "family": "dipole layers between amorphous silica and largely crystalline hafnia", "design": {"dopant": "Nb", "codopant": "Mg", "share": 50}, "added_cations_1e14_per_cm2": {"Mg": 3.63, "Nb": 3.63}, "method": "Learned potentials made this structure. NEP89 quenched the two films, and PET-MAD relaxed them, and then, with every mass set to 25 u, melted the middle of the stack at 5000 K, held it at 3200 K for 4.5 ps, cooled it to 1400 K in 9 ps and then to 100 K, and relaxed it. r²SCAN at 500 eV (PAW, Γ point, dipole correction) then relaxed it for up to 12 steps, towards 0.12 eV/Å. Atoms tagged 0 stayed where the potentials put them, and those tagged 2 moved as one body. The undoped stacks' and crystalline oxides' values were calculated beforehand in the DFT code, with the same PAW files. A threshold shift is the vacuum step of a blank, which is the same stack with a layer of HfO₂, less this stack's.", "check_against_measurements": "This method missed its check: for six elements, differences between mean shifts were 0.32 V off, where 0.25 was allowed and predicting no change gives 0.44. That supports a large change's direction, and not its size. The other quantities are unchecked. No measured shift was compared for Nb.", "limits": "There is no silicon channel, gate metal or fixed charge, and the layer was put at the interface by hand. The potentials have no explicit long-range electrostatics. PET-MAD's energies favour large dipoles more than r²SCAN's do, so it probably exaggerates differences between layers. The slab's free faces can set its gap. The melt's height is fixed by an assumed volume for each oxide, which the added thickness mostly repeats.", "note": "This is one small glass. Its step scatters from glass to glass by 0.6 to 1.2 V, depending on the layer, so only the mean of many is a prediction. A state's shares are as the DFT code divides it among the atoms, and another division would give other shares.", "zero_of_the_shifts": "The blank only adds HfO₂ to HfO₂, which should shift nothing, yet its vacuum step lies 0.26 ± 0.05 V from that of the stack with no layer, for an unknown cause. So the zero of these shifts is unsure by about that much, and those from the blank were mostly more negative than the measured ones. This layer's mean shift is negative from the blank and positive from the stack with no layer, so the calculation doesn't show which way it moves a threshold.", "threshold_shift_of_all_cells_V": {"mean": -0.062, "standard_error": 0.082, "cells": 128, "mean_from_the_stack_with_no_layer": 0.203}, "r2SCAN": {"vacuum_step_hafnia_less_silica_eV": -1.229, "slab_gap_eV": 3.243, "highest_filled_state_shares": {"O": 0.95, "Si": 0.0, "Hf": 0.04, "Mg": 0.01, "Nb": 0.0}, "lowest_empty_state_shares": {"O": 0.33, "Si": 0.0, "Hf": 0.08, "Mg": 0.0, "Nb": 0.59}, "threshold_shift_V": -0.379, "largest_force_left_eV_per_angstrom": 0.101, "dopants": {"Mg": {"effective_coordination_number": 4.42, "oxygen_bond_angstrom": 2.011, "share_of_its_oxygens_on_Si": 0.5, "share_of_its_oxygens_on_Hf": 0.36}, "Nb": {"effective_coordination_number": 4.83, "oxygen_bond_angstrom": 1.92, "share_of_its_oxygens_on_Si": 0.28, "share_of_its_oxygens_on_Hf": 0.5}}, "Si_O_Si_bridges": 43, "oxygens_on_one_Si": 10, "O_O_bonds": 0}, "structure_from_the_learned_potentials": {"cell_angstrom": [10.5, 10.5, 29.0], "elements": "O O O Si O Si O Si O O O Si Si O Si O Si O O Si O O O Si Si O O O Si Si O Si O Si O Si O Si O Si O O Si O Si O O O O Si O O O O O O O O O O Si O Si O Si O O O O O Si O Hf Hf O Hf O O O O O O Hf O Hf Hf O Hf O Hf O O O O O Hf Hf Hf O O Hf O Hf O O O O Hf Hf O O O Hf O O O Hf O O Hf O O O Hf O O O O O O Hf O Hf O O O Hf O O Hf O O Hf O O O O O O O Mg O O Mg O O O O Nb Mg O O Nb Mg Nb Nb", "tags": "1110100110100011111010010000001110010101011001001011010100111100100011102221121221221211112211121112121211212121221211222122212121112122121212211111111111111111111111", "positions_angstrom": [[2.765, 5.762, 10.033], [2.14, 0.112, 11.824], [4.515, 0.602, 9.986], [3.048, 6.274, 8.544], [1.752, 6.694, 13.78], [3.704, 4.766, 6.079], [3.866, 1.414, 7.589], [3.437, 10.175, 10.805], [9.832, 0.527, 12.239], [5.513, 8.206, 5.464], [8.236, 3.775, 14.538], [8.765, 9.824, 6.397], [5.03, 0.634, 8.406], [2.208, 0.648, 5.64], [4.938, 1.767, 14.762], [4.353, 7.133, 13.641], [5.702, 7.54, 9.027], [6.066, 6.446, 10.349], [8.583, 1.512, 9.92], [8.962, 6.721, 6.588], [3.563, 5.095, 14.985], [8.94, 5.704, 7.868], [10.147, 10.12, 5.552], [1.33, 8.143, 14.374], [7.987, 1.631, 8.383], [7.657, 6.452, 5.617], [0.04, 3.918, 9.025], [5.44, 9.821, 7.514], [5.764, 9.775, 5.908], [8.961, 4.293, 8.664], [4.258, 9.134, 11.734], [7.279, 3.449, 13.297], [1.015, 1.371, 9.309], [3.611, 1.467, 5.989], [2.461, 5.691, 5.476], [3.221, 5.97, 13.652], [8.666, 0.412, 7.586], [9.136, 1.778, 11.432], [1.766, 6.825, 7.723], [1.177, 10.239, 9.196], [6.324, 6.992, 7.661], [7.764, 4.436, 9.83], [3.373, 4.498, 10.85], [6.371, 1.542, 8.456], [6.106, 6.777, 6.056], [7.006, 6.253, 14.705], [8.414, 3.063, 7.734], [5.112, 5.533, 5.653], [2.627, 9.61, 9.54], [1.471, 6.856, 6.114], [6.293, 8.819, 9.723], [0.255, 9.546, 10.382], [4.819, 0.511, 5.312], [3.267, 4.935, 12.404], [8.879, 8.308, 6.993], [4.947, 4.148, 10.478], [3.632, 4.993, 7.699], [3.628, 3.132, 5.666], [0.421, 9.008, 13.254], [10.398, 2.803, 11.302], [0.577, 10.026, 11.932], [6.825, 4.664, 12.267], [1.202, 9.896, 6.059], [1.726, 8.403, 5.579], [6.427, 4.861, 10.699], [1.096, 9.805, 7.663], [4.09, 7.516, 8.742], [7.354, 10.024, 5.58], [7.927, 2.317, 12.329], [2.359, 3.291, 10.444], [0.859, 2.854, 9.996], [10.402, 6.494, 5.846], [4.154, 9.468, 23.254], [9.411, 9.463, 23.266], [5.301, 0.715, 23.688], [3.142, 9.473, 19.567], [1.694, 4.225, 19.968], [0.374, 2.463, 21.869], [0.772, 0.723, 16.233], [5.626, 5.967, 21.869], [5.297, 4.218, 23.683], [4.291, 7.507, 19.497], [4.15, 5.965, 23.253], [8.157, 2.463, 21.683], [5.704, 0.746, 18.205], [1.492, 0.715, 22.151], [7.06, 4.09, 20.032], [0.581, 7.902, 18.014], [1.956, 2.656, 17.98], [8.329, 5.929, 19.515], [0.377, 9.465, 21.871], [8.152, 5.967, 21.682], [1.819, 0.782, 19.949], [9.532, 4.287, 19.838], [6.549, 6.032, 18.55], [1.486, 7.714, 22.147], [5.782, 4.081, 18.401], [3.208, 2.489, 19.617], [7.06, 7.884, 20.03], [2.86, 0.72, 23.626], [0.592, 0.846, 18.188], [0.054, 7.71, 23.681], [2.979, 5.869, 19.528], [5.296, 7.716, 23.684], [9.736, 9.68, 17.719], [7.03, 0.668, 19.974], [8.115, 0.716, 23.644], [9.75, 10.146, 15.66], [4.151, 2.465, 23.256], [4.325, 0.742, 19.763], [2.9, 5.962, 21.664], [9.524, 7.67, 19.333], [1.488, 4.213, 22.149], [2.905, 9.476, 21.666], [4.278, 4.266, 19.912], [5.632, 9.468, 21.874], [8.472, 2.425, 19.599], [9.839, 2.505, 18.021], [2.857, 4.216, 23.622], [9.408, 2.461, 23.266], [0.372, 5.962, 21.866], [1.788, 7.751, 19.989], [8.111, 7.716, 23.639], [6.742, 4.216, 22.165], [0.054, 4.212, 23.683], [7.109, 2.362, 18.092], [2.904, 2.463, 21.665], [3.522, 2.441, 15.233], [2.858, 7.717, 23.616], [9.607, 0.681, 19.765], [8.439, 9.53, 19.518], [0.603, 8.108, 15.823], [9.406, 5.961, 23.265], [8.436, 0.926, 15.542], [8.11, 4.214, 23.639], [8.161, 9.473, 21.683], [0.332, 4.272, 18.238], [0.058, 0.712, 23.686], [1.461, 6.083, 18.113], [6.746, 0.716, 22.168], [7.032, 9.467, 18.022], [5.631, 2.465, 21.875], [6.741, 7.716, 22.166], [5.734, 7.32, 16.615], [8.486, 8.484, 15.487], [5.288, 9.283, 15.354], [5.715, 1.25, 16.081], [3.887, 5.026, 17.555], [4.574, 9.469, 18.067], [4.503, 2.492, 17.99], [5.32, 5.616, 15.679], [2.64, 9.093, 14.487], [4.522, 0.655, 13.654], [7.383, 2.455, 16.002], [5.908, 2.84, 13.996], [1.785, 9.488, 18.108], [6.459, 4.278, 16.512], [9.238, 5.499, 17.593], [4.363, 9.267, 13.8], [6.018, 8.207, 11.483], [1.182, 4.226, 16.205], [6.463, 8.724, 13.234], [5.831, 7.931, 18.382], [8.175, 5.174, 15.9], [2.896, 3.755, 16.426], [6.83, 8.059, 14.971]]}, "structure_after_r2SCAN": {"cell_angstrom": [10.5, 10.5, 29.0], "elements": "O O O Si O Si O Si O O O Si Si O Si O Si O O Si O O O Si Si O O O Si Si O Si O Si O Si O Si O Si O O Si O Si O O O O Si O O O O O O O O O O Si O Si O Si O O O O O Si O Hf Hf O Hf O O O O O O Hf O Hf Hf O Hf O Hf O O O O O Hf Hf Hf O O Hf O Hf O O O O Hf Hf O O O Hf O O O Hf O O Hf O O O Hf O O O O O O Hf O Hf O O O Hf O O Hf O O Hf O O O O O O O Mg O O Mg O O O O Nb Mg O O Nb Mg Nb Nb", "tags": "1110100110100011111010010000001110010101011001001011010100111100100011102221121221221211112211121112121211212121221211222122212121112122121212211111111111111111111111", "positions_angstrom": [[2.778, 5.748, 10.028], [2.166, 0.317, 11.741], [4.534, 0.703, 9.978], [3.048, 6.274, 8.544], [2.006, 6.869, 13.656], [3.704, 4.766, 6.079], [3.866, 1.414, 7.589], [3.45, 10.295, 10.77], [9.854, 0.554, 12.249], [5.513, 8.206, 5.464], [8.447, 3.984, 14.355], [8.765, 9.824, 6.397], [5.03, 0.634, 8.406], [2.208, 0.648, 5.64], [5.098, 2.01, 14.657], [4.642, 7.239, 13.267], [5.696, 7.546, 9.024], [6.018, 6.382, 10.262], [8.607, 1.495, 9.91], [8.962, 6.721, 6.588], [3.878, 5.376, 14.847], [8.94, 5.704, 7.868], [10.147, 10.12, 5.552], [1.598, 8.296, 14.308], [7.987, 1.631, 8.383], [7.657, 6.452, 5.617], [0.04, 3.918, 9.025], [5.44, 9.821, 7.514], [5.764, 9.775, 5.908], [8.961, 4.293, 8.664], [4.228, 9.261, 11.716], [7.43, 3.615, 13.183], [1.036, 1.406, 9.245], [3.611, 1.467, 5.989], [2.461, 5.691, 5.476], [3.461, 6.134, 13.47], [8.666, 0.412, 7.586], [9.167, 1.791, 11.404], [1.766, 6.825, 7.723], [1.213, 10.278, 9.173], [6.324, 6.992, 7.661], [7.772, 4.406, 9.805], [3.415, 4.477, 10.812], [6.371, 1.542, 8.456], [6.106, 6.777, 6.056], [7.323, 6.554, 14.437], [8.414, 3.063, 7.734], [5.112, 5.533, 5.653], [2.671, 9.669, 9.513], [1.471, 6.856, 6.114], [6.22, 8.782, 9.824], [0.311, 9.604, 10.381], [4.819, 0.511, 5.312], [3.372, 4.961, 12.354], [8.879, 8.308, 6.993], [4.973, 4.078, 10.441], [3.632, 4.993, 7.699], [3.628, 3.132, 5.666], [0.653, 9.165, 13.239], [10.442, 2.789, 11.281], [0.658, 10.139, 11.898], [6.894, 4.789, 12.177], [1.202, 9.896, 6.059], [1.726, 8.403, 5.579], [6.427, 4.842, 10.624], [1.096, 9.805, 7.663], [4.09, 7.516, 8.742], [7.354, 10.024, 5.58], [7.97, 2.394, 12.268], [2.384, 3.285, 10.431], [0.886, 2.866, 9.968], [10.402, 6.494, 5.846], [4.477, 9.81, 23.04], [9.733, 9.805, 23.052], [5.623, 1.056, 23.474], [3.438, 9.81, 19.351], [2.003, 4.541, 19.761], [0.697, 2.804, 21.655], [1.042, 1.045, 16.003], [5.949, 6.308, 21.655], [5.619, 4.559, 23.469], [4.576, 7.829, 19.255], [4.473, 6.306, 23.039], [8.479, 2.805, 21.469], [5.986, 1.058, 18.027], [1.814, 1.056, 21.937], [7.373, 4.41, 19.814], [0.886, 8.24, 17.871], [2.214, 2.975, 17.792], [8.62, 6.249, 19.302], [0.7, 9.806, 21.656], [8.474, 6.308, 21.468], [2.12, 1.117, 19.739], [9.84, 4.626, 19.653], [6.803, 6.356, 18.407], [1.809, 8.055, 21.933], [6.061, 4.413, 18.21], [3.49, 2.822, 19.413], [7.338, 8.247, 19.806], [3.183, 1.061, 23.412], [0.884, 1.179, 17.961], [0.376, 8.051, 23.467], [3.284, 6.187, 19.313], [5.619, 8.057, 23.47], [10.024, 9.991, 17.503], [7.339, 1.0, 19.764], [8.437, 1.057, 23.43], [10.014, 10.472, 15.444], [4.474, 2.806, 23.042], [4.626, 1.081, 19.562], [3.222, 6.303, 21.45], [9.796, 7.995, 19.142], [1.81, 4.554, 21.934], [3.228, 9.817, 21.452], [4.587, 4.588, 19.732], [5.954, 9.809, 21.66], [8.766, 2.756, 19.382], [10.114, 2.84, 17.806], [3.18, 4.558, 23.408], [9.731, 2.802, 23.051], [0.694, 6.304, 21.651], [2.089, 8.112, 19.774], [8.434, 8.057, 23.425], [7.065, 4.557, 21.951], [0.376, 4.553, 23.469], [7.377, 2.686, 17.888], [3.227, 2.804, 21.451], [3.702, 2.706, 15.102], [3.18, 8.058, 23.402], [9.908, 1.013, 19.541], [8.737, 9.867, 19.293], [0.883, 8.275, 15.747], [9.728, 6.303, 23.05], [8.663, 1.202, 15.412], [8.433, 4.556, 23.425], [8.483, 9.814, 21.469], [0.607, 4.604, 18.048], [0.38, 1.054, 23.472], [1.716, 6.404, 17.96], [7.069, 1.058, 21.954], [7.327, 9.795, 17.791], [5.953, 2.807, 21.661], [7.064, 8.058, 21.952], [6.147, 7.593, 16.399], [8.85, 8.783, 15.101], [5.605, 9.537, 15.198], [5.922, 1.487, 15.936], [4.133, 5.366, 17.414], [4.874, 9.793, 17.865], [4.763, 2.839, 17.777], [5.651, 5.931, 15.405], [2.939, 9.191, 14.447], [4.662, 0.913, 13.532], [7.6, 2.732, 15.837], [6.072, 3.082, 13.931], [2.091, 9.842, 17.892], [6.722, 4.612, 16.312], [9.47, 5.783, 17.391], [4.607, 9.543, 13.687], [5.815, 7.982, 11.56], [1.467, 4.564, 16.022], [6.585, 8.977, 13.019], [6.134, 8.251, 18.168], [8.466, 5.449, 15.663], [3.167, 4.077, 16.275], [7.157, 8.36, 14.725]]}, "run_times": ["melt and quench of 2 cells with the learned potential PET-MAD, 64 runs (166 atoms): 3,460 to 5,289 s each on 4 vCPUs (AMD EPYC).", "r²SCAN relaxation, 128 runs (166 atoms): 103 to 1,461 s each on 16 vCPUs (AMD EPYC, Intel Xeon).", "HSE06 single point, 4 runs (166 atoms): 423 to 511 s each on 16 vCPUs (AMD EPYC)."]}